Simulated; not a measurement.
{"formula": "Mn2FeTi3(PO4)6", "space_group": "R3", "property": "relaxed structure and formation energy", "method": {"name": "r²SCAN+U (U = 1.7 eV on Mn, 2.5 eV on Fe and 1.4 eV on Ti)", "program": "dft", "known_error": "On oxides and halides with a U in our tests, it missed measured formation enthalpies by 0.03 eV per atom and volumes by 1% on average. Its competing phases and elements may have used any of our builds. Put on one zero, their energies agreed within 0.13 meV per atom in nine of ten, but about one magnetic run in fifty ended in another state."}, "notes": ["A learned potential took the relaxation's first steps, and DFT finished it. No distortion of lower symmetry was looked for, except any that an order of spins or orbitals brings, so the crystal may be unstable against one.", "The hull is built from a list of measured and predicted phases of these elements, in the same method. Most of those were relaxed by a learned potential and then loosely by DFT, which in a few left the potential's cell as it was.", "The energies of the metals with a U, and of O₂, F₂ and Cl₂, each have a shift that is fitted to measured formation enthalpies.", "A label such as Mn1 counts that element's sites, in the structure's order.", "The formation energy is relative to Mn's fitted energy, Fe's fitted energy, Ti's fitted energy, black P (measured enthalpies usually start from red P or else from white P, which lies higher) and O₂'s fitted energy.", "Our list of phases has no other structure of this formula, so none was compared.", "The relaxed crystal is itself among the listed phases, one from the Materials Project.", "In our tests on oxides, the gap in r²SCAN with a U missed measured ones by 0.5 eV on average, and was about as often too wide as too narrow.", "r²SCAN+U can choose the wrong magnetic order, or give one to a crystal that really has none."], "caution": "Some of these results are doubtful; see the notes after them.", "structure": {"cell": {"a": 8.612, "c": 20.881}, "sites": [["Mn", "3a", 0, 0, 0.0012], ["Mn", "3a", 0, 0, 0.4967], ["Fe", "3a", 0, 0, 0.1398], ["Ti", "3a", 0, 0, 0.3481], ["Ti", "3a", 0, 0, 0.6421], ["Ti", "3a", 0, 0, 0.8529], ["P", "9b", 0.0372, 0.3693, 0.9105], ["P", "9b", 0.0455, 0.6734, 0.4127], ["O", "9b", 0.0008, 0.1885, 0.3033], ["O", "9b", -0.0068, 0.807, 0.8069], ["O", "9b", 0.0079, 0.2136, 0.1824], ["O", "9b", 0.0245, 0.1842, 0.9185], ["O", "9b", 0.0216, 0.8393, 0.4177], ["O", "9b", 0.1647, 0.6961, 0.3548], ["O", "9b", 0.1631, 0.6974, 0.7365], ["O", "9b", 0.1596, 0.4914, 0.245]], "relaxed_in": "r²SCAN+U (U = 1.7 eV on Mn, 2.5 eV on Fe and 1.4 eV on Ti)", "before_relaxation": {"source": "a calculated one from the Materials Project", "space_group": "R3", "cell": {"a": 8.686, "c": 21.181}, "sites": [["Mn", "3a", 0, 0, 0], ["Mn", "3a", 0, 0, 0.4965], ["Fe", "3a", 0, 0, 0.1412], ["Ti", "3a", 0, 0, 0.3486], ["Ti", "3a", 0, 0, 0.642], ["Ti", "3a", 0, 0, 0.8519], ["P", "9b", 0.0378, 0.3704, 0.9114], ["P", "9b", 0.0417, 0.6694, 0.4124], ["O", "9b", 0.0003, 0.1895, 0.3048], ["O", "9b", 0.0001, 0.8115, 0.8056], ["O", "9b", 0.0014, 0.2059, 0.1847], ["O", "9b", 0.0166, 0.1814, 0.9187], ["O", "9b", 0.0259, 0.8402, 0.4177], ["O", "9b", 0.155, 0.682, 0.354], ["O", "9b", 0.1626, 0.689, 0.7378], ["O", "9b", 0.166, 0.487, 0.2444]]}}, "values": {"formation_energy_eV_per_atom": -2.655, "energy_above_hull_meV_per_atom": 13, "band_gap_eV": 0.59, "gap_is_direct": false, "least_direct_gap_eV": 0.6, "density_g_per_cm3": 3.27, "volume_Å3_per_atom": 12.42, "magnetic_order": "ferromagnetic", "kind_of_order_is_decided_in_this_method": false, "net_moment_μB_per_formula_unit": 14.0, "dimensions_of_bonding": 3, "is_polar": true, "nearest_neighbours_Å": {"P–O": 1.49, "Ti–O": 1.86, "Fe–O": 2.01, "Mn–O": 2.16}, "neighbours": {"Mn1": "6 O (3 at 2.16 and 3 at 2.28 Å)", "Mn2": "6 O (3 at 2.22 and 3 at 2.27 Å)", "Fe": "6 O (3 at 2.01 and 3 at 2.18 Å) [FeO₆ octahedron, angles 80 to 102°]", "Ti1 and Ti3": "6 O at 1.87 to 2.08 Å [TiO₆ octahedron, uneven bonds, angles 77 to 97°]", "Ti2": "6 O (3 at 1.86 and 3 at 2.01 Å) [TiO₆ octahedron, angles 81 to 96°]", "P1 and P2": "4 O at 1.49 to 1.55 Å", "O1, O2 and O6": "1 P at 1.53 to 1.55 Å and 1 Ti at 1.86 to 1.89 Å (P–O–Ti 155 to 157°)", "O3": "1 P at 1.49 Å and 1 Fe at 2.01 Å (P–O–Fe 146°)", "O4, O5 and O8": "1 P at 1.55 Å, 1 Ti at 2.01 to 2.08 Å and 1 Mn at 2.22 to 2.28 Å", "O7": "1 P at 1.51 Å, 1 Mn at 2.16 Å and 1 Fe at 2.18 Å"}, "shortest_distances_of_other_pairs_Å": {"Mn–Fe": 2.89, "Mn–Ti": 3.04}, "lowest_mixture_of_other_formulas": [{"formula": "MnTi4(PO4)6", "space_group": "R-3", "share_of_atoms": 0.556, "formation_energy_eV_per_atom": -2.8, "structure_is_from": "the Materials Project"}, {"formula": "Mn2P2O7", "space_group": "C2/m", "share_of_atoms": 0.218, "formation_energy_eV_per_atom": -2.459}, {"formula": "FeTi2O2(PO4)2", "space_group": "P2_1/c", "share_of_atoms": 0.149, "formation_energy_eV_per_atom": -2.744, "structure_is_from": "the Materials Project"}, {"formula": "Fe3(PO4)2", "space_group": "P2_1/c", "share_of_atoms": 0.077, "formation_energy_eV_per_atom": -2.156, "structure_is_from": "the Materials Project"}], "energy_above_that_mixture_meV_per_atom": 13}, "notes_on_the_results": {"notes": ["Another state ties with parallel spins, which are shown by convention.", "Through its 6 O, Mn1 shares faces with 1 Fe and 1 Ti, and corners with 6 P. Through its 6 O, Mn2 shares faces with 2 Ti, and corners with 6 P. Through its 6 O, Fe shares a face with 1 Mn, and corners with 6 P. Through its 6 O, each Ti shares a face with 1 Mn, and corners with 6 P. Through its 4 O, each P shares corners with 2 Mn, 1 Fe and 3 Ti.", "The magnetic order is undecided, since the lowest states are too close to rank with confidence.", "Occupations of the d shells' natural orbitals, out of 1 for each spin, with U = 2.5 eV on Fe and 1.7 eV on Mn and 1.4 eV on Ti: Mn1, majority 1.00 × 2, 0.99 × 3 and minority 0.07 × 2, 0.03, 0.02 × 2; Mn2, majority 1.00 × 2, 0.99 × 3 and minority 0.07 × 2, 0.02 × 3; Fe, majority 1.00 × 3, 0.99 × 2 and minority 0.94, 0.09 × 2, 0.03 × 2; Ti1, majority 0.26 × 2, 0.18, 0.17 × 2 and minority 0.26 × 2, 0.17 × 2, 0.14. Other sites are left out.", "The electrons with a U may settle in several states, and this is the lowest that a search found in this cell.", "The band gap is indirect, from the zone-boundary point k = (0, 0.5, 1) to Γ. Both edges of the gap belong to the minority spin. The least direct gap within one spin lies at Γ. Here k is in the reciprocal axes of the conventional cell."]}, "run_times": {"relaxation_and_ground_state": ["The learned potential PET-OMat, first guess at the structure, which DFT may not use (36 atoms): 9 s on 4 vCPUs (Intel Xeon).", "r²SCAN+U single point, 24 runs (spin-polarised): from 17 s (36 atoms, 3×3×3 k-mesh) to 4.5 min (72 atoms, 32 k-points, light settings) on 16 vCPUs, summing to 31 min.", "r²SCAN+U single point, 2 runs (36 atoms, 16 k-points, spin-polarised, light settings): 29 to 30 s each on 4 vCPUs (AMD EPYC).", "r²SCAN+U search for the lowest filling of the orbitals, 2 runs (36 atoms, 9 k-points, spin-polarised, light settings): 36 s to 3.5 min each on 4 vCPUs (AMD EPYC).", "r²SCAN+U relaxation (36 atoms, 50 k-points, spin-polarised, 7 steps): 77 s on 16 vCPUs (AMD EPYC).", "r²SCAN+U single point with band energies, 2 runs (36 atoms, 98 k-points, spin-polarised): 60 s (bands at 41 k-points) and 84 s (bands at 71 k-points) on 16 vCPUs (AMD EPYC).", "Together these used 9.5 vCPU-hours."]}}